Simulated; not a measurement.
{"formula": "WMoMn2P4", "space_group": "P-6m2", "property": "optical response and colour of a metal", "method": {"name": "r²SCAN", "program": "dft", "known_error": "In our tests on 21 metals, its reflectance near 633 nm missed the measured one by 4 percentage points in the median, but by 19 to 28 in copper, TiN and AuAl₂, and in an earlier test by 38 in VN."}, "notes": ["The spectrum is that of independent particles, without local fields or spin–orbit coupling. The free electrons' damping isn't calculated, but taken as 0.1 eV. The transitions between bands are smeared by 0.1 eV, and their lifetimes, which would smooth peaks and dips, are left out.", "A reflectance is a flat surface's at normal incidence, and the colour is that of its mirror reflection in daylight. They and ε are means over polarisations. The film is free-standing and has that mean ε, and the sunlight is AM1.5G. The sphere is far smaller than the wavelength, and a value for a range is a mean over photon energy.", "These are the figures of the magnetic order that is given, and can change much with that order. The plasma energy and colour can be far off if the moments are false.", "The lowest plasmon is taken as the first energy at which ε₁ rises through zero with an ε₂ under 2, or under 5 if that zero is sharp. The strongest peak of energy loss can lie far higher. Over 8 eV ε₁ often grazes zero, so the plasmon can be many eV wide, and another zero could have counted. Its energy hasn't been tested against measurement.", "The remaining notes are on the crystal's structure and ground state.", "r²SCAN can give a metal moments that are too large, or that the real one lacks, and can choose the wrong order."], "values": {"unscreened_plasma_energy_of_free_electrons_eV": 2.98, "least_unscreened_plasma_energy_over_polarisations_eV": 2.79, "polarisation_of_plasmon_and_onset": "none, as they are those of the mean ε", "lowest_plasmon_eV": 21.95, "interband_onset_eV": null, "reflectance_percent": {"450 nm": 48, "550 nm": 49, "633 nm": 49, "650 nm": 49}, "permittivity_at_633_nm": {"ε1": 11, "ε2": 21}, "interband_ε2": {"0.5 eV": 43, "0.75 eV": 39, "1 eV": 34, "1.25 eV": 23, "1.5 eV": 21, "2 eV": 22, "3 eV": 15, "5 eV": 12}, "colour_CIELAB": {"L*": 76, "a*": 0, "b*": 1, "C*": 1}, "sunlight_absorbed_by_an_opaque_piece_percent": 48, "daylight_through_a_10_nm_film_percent": 22, "width_of_hyperbolic_range_eV": 0.0, "absorption_of_a_small_sphere_in_water_um2_per_um3": {"400 to 700 nm": 12, "700 to 1350 nm": 5.2}, "mean_interband_ε2_from_800_to_2500_nm": 31}, "structure": {"cell": {"a": 3.259, "c": 12.133}, "sites": [["W", "1a", 0, 0, 0], ["Mo", "1b", 0, 0, 0.5], ["Mn", "2g", 0, 0, 0.2507], ["P", "2h", "1/3", "2/3", 0.1304], ["P", "2i", "2/3", "1/3", 0.3697]], "relaxed_in": "r²SCAN", "starting_structure": "a calculated one from the Open Quantum Materials Database"}, "ground_state": {"method": "r²SCAN", "program": "dft", "energy_above_hull_meV_per_atom": 1, "magnetic_order": "antiferromagnetic"}, "notes_on_the_results": {"notes": ["The free electrons' plasma energy is 2.98 eV (3.1 across c and 2.8 along c). The mean ε₁ first rises through zero at 0.39 eV, but with an ε₂ of 53 that is too damped to count as a plasmon. The lowest zero that is sharp, or has little loss, is the plasmon at 21.95 eV.", "Up to 8 eV, the mean ε₂ of the transitions between bands has local peaks of 42 at 0.5 eV and 14 at 6.2 eV. It is already over 1 at 0.3 eV, the lowest energy that is looked at, so no onset is given. A clear window, in which it stays under 1 just above the plasmon, is looked for only where the plasmon lies under 5 eV.", "At 633 nm, depending on the polarisation, it reflects 46% across c and 56% along c, a contrast of 9 points by the unrounded values.", "The absorption of a small sphere of it in water has no strong, clear peak between 0.5 and 5 eV, but rises to 32 μm² per μm³ by 5 eV. The sphere's plasmon needs ε₁ near −3.5 and a small ε₂.", "From 5.74 eV to 6.36 eV, ε₁ is negative for one polarisation and positive for another, and that is the widest of several such stretches. But to count as hyperbolic it has to be larger in size than ε₂ in both, and no such range is 0.05 eV wide. Within that stretch it comes nearest at 6.17 eV, where ε is 1.8 + 14i across c and −1.7 + 13i along c."]}, "run_times": {"this_property": ["r²SCAN single point with independent-particle optics (8 atoms, 900 k-points, 96 bands, k·p interpolation between the k-points, spin-polarised): 64 s on 16 vCPUs (AMD EPYC)."]}}